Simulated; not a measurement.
{"formula": "CaY3Co", "space_group": "C2/m", "property": "relaxed structure and formation energy", "method": {"name": "r²SCAN", "program": "dft", "known_error": "On magnetic metals in our tests, it missed measured formation enthalpies by 0.08 eV per atom and volumes by 2% on average. Its competing phases and elements may have used any of our builds. Put on one zero, their energies agreed within 0.13 meV per atom in nine of ten, but about one magnetic run in fifty ended in another state."}, "notes": ["A learned potential took the relaxation's first steps, and DFT finished it. No distortion of lower symmetry was looked for, except any that an order of spins or orbitals brings, so the crystal may be unstable against one.", "The hull is built from a list of measured and predicted phases of these elements, in the same method. Most of those were relaxed by a learned potential and then loosely by DFT, which in a few left the potential's cell as it was.", "In our tests the cohesive energies of 22 transition metals missed by 0.4 eV per atom on average, and a compound carries its elements' errors in proportion.", "The states at the Fermi level are averaged over about 0.1 eV.", "A label such as Y1 counts that element's sites, in the structure's order.", "Our list of phases has no other structure of this formula, so none was compared.", "r²SCAN puts the magnetic metals Cr, Fe and Co too low in energy beside many of their compounds, so one that has been made can seem unstable, most of all where that element is among its competing phases. In our tests, the formation energies of CoSb, Co₂P, Zr₂Co, HfCo₂, FeGe, FeSi and Cr₃Si lay about 0.1 to 0.2 eV per atom above measured ones, but those of Pt's alloys with Cr or Fe (CrPt₃, FePt, FePt₃ and Fe₃Pt) lay about as far below.", "r²SCAN can give a metal moments that are too large, or that the real one lacks, and can choose the wrong order."], "structure": {"cell": {"a": 14.912, "b": 3.642, "c": 11.198, "beta": 91.24}, "sites": [["Ca", "4i", 0.1673, 0, 0.0955], ["Y", "4i", 0.0713, 0, 0.3887], ["Y", "4i", 0.2119, 0, 0.6408], ["Y", "4i", 0.4416, 0, 0.1705], ["Co", "4i", 0.4253, 0, 0.4141]], "relaxed_in": "r²SCAN", "before_relaxation": {"source": "a calculated one from the Alexandria database", "space_group": "C2/m", "cell": {"a": 14.352, "b": 3.684, "c": 11.242, "beta": 93.37}, "sites": [["Ca", "4i", 0.1652, 0, 0.0964], ["Y", "4i", 0.0661, 0, 0.3878], ["Y", "4i", 0.2119, 0, 0.6421], ["Y", "4i", 0.436, 0, 0.1708], ["Co", "4i", 0.4216, 0, 0.4141]]}}, "values": {"formation_energy_eV_per_atom": 0.017, "energy_above_hull_meV_per_atom": 63, "cohesive_energy_eV_per_atom": 3.82, "band_gap_eV": 0.0, "states_at_fermi_level_per_eV_per_atom": 0.65, "unenhanced_sommerfeld_coefficient_mJ_per_K2_per_mol_of_atoms": 1.54, "density_g_per_cm3": 3.99, "volume_Å3_per_atom": 30.4, "magnetic_order": "antiferromagnetic", "kind_of_order_is_decided_in_this_method": true, "net_moment_μB_per_formula_unit": 0.0, "dimensions_of_bonding": 3, "is_polar": false, "nearest_neighbours_Å": {"Y–Co": 2.74, "Ca–Y": 3.61}, "neighbours": {"Ca": "8 Y at 3.61 to 4.16 Å and 4 Ca (2 at 3.64 and 2 at 3.77 Å) [anticuboctahedron]", "Y1": "4 Co at 2.86 Å, 8 Y at 3.31 to 3.73 Å and 1 Ca at 3.61 Å", "Y2": "2 Co at 2.80 Å (81° apart), 9 Y at 3.48 to 3.84 Å and 2 Ca at 3.88 Å", "Y3": "1 Co at 2.74 Å, 6 Y (2 at 3.58 and 4 at 3.64 Å) and 5 Ca (2 at 3.82, 2 at 3.93 and 1 at 4.16 Å)", "Co": "7 Y (1 at 2.74, 2 at 2.80 and 4 at 2.86 Å) and 1 Co at 2.91 Å"}, "lowest_mixture_of_other_formulas": [{"formula": "YCo", "space_group": "R-3m", "share_of_atoms": 0.4, "formation_energy_eV_per_atom": -0.116, "structure_is_from": "the Materials Project"}, {"formula": "Y", "share_of_atoms": 0.4}, {"formula": "Ca", "share_of_atoms": 0.2}], "energy_above_that_mixture_meV_per_atom": 63}, "notes_on_the_results": {"notes": ["The formation energy is relative to fcc Ca, hcp Y (ferromagnetic in r²SCAN, unlike the real metal; the moments lower that metal by about 40 meV per Y atom) and ferromagnetic fcc Co (lower in r²SCAN than its usual form).", "Against the structure on which the magnetic orders were first compared, the lowest one's relaxation shifts atoms by up to 0.05 Å."]}, "run_times": {"relaxation_and_ground_state": ["The learned potential PET-OMat, first guess at the structure, which DFT may not use (10 atoms): 9 s on 4 vCPUs (AMD EPYC).", "r²SCAN single point, 2 runs (10 atoms): 25 s (120 k-points, light settings) and 50 s (48 k-points, spin-polarised) on 4 vCPUs (Intel Xeon).", "r²SCAN single point, 21 runs (spin-polarised): from 17 s (10 atoms, 120 k-points, light settings) to 2.6 min (20 atoms, 72 k-points, light settings) on 16 vCPUs, summing to 28 min.", "r²SCAN relaxation, 4 runs (spin-polarised): from 47 s (10 atoms, 144 k-points, 7 steps) to 1.7 min (10 atoms, 405 k-points, 2 steps) on 16 vCPUs (Intel Xeon), summing to 4.9 min.", "r²SCAN single point with band energies (20 atoms, 200 k-points, bands at 124 k-points, spin-polarised): 3.4 min on 16 vCPUs (Intel Xeon).", "Together these used 9.7 vCPU-hours."]}}